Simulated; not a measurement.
{"formula": "MnCoGe", "space_group": "P-62m", "property": "Bader charges", "method": {"name": "r²SCAN, with Bader's analysis of the density", "program": "our DFT code", "known_error": "In our tests on over 100 crystals, our DFT code's and VASP's mean charges of an element differed by 0.01 e in the median, and by about 0.3 e at most, in perchlorates, where our DFT code's match a calculation with all the electrons."}, "notes": ["Sites are numbered by element in the order of the structure's list, and are given only where an element's atoms differ by 0.05 e or more.", "A Bader charge is not an oxidation state: in a salt it's usually smaller, and in an alloy it also counts how the atoms share the space.", "Our own script averages the atoms' charges, and gives any maximum of the density on a bond between two like atoms of a non-metal or metalloid to those atoms.", "Electrons between the atoms, as in an electride, count as an atom's unless the density has a maximum there.", "The remaining notes are on the crystal's structure and ground state.", "r²SCAN can give a metal moments that are too large, or that the real one lacks, and can choose the wrong order.", "r²SCAN's large moments on Mn made several metals' volumes over 5% too large in our tests."], "values": {"mean_charges_e": {"Mn": 0.73, "Co": -0.15, "Ge": -0.58}, "charges_of_unlike_sites_e": {"Ge1": -0.41, "Ge2": -0.66}, "mean_basin_volumes_Å3": {"Mn": 11.1, "Co": 12.6, "Ge": 15.7}}, "structure": {"cell": {"a": 6.469, "c": 3.261}, "sites": [["Mn", "3f", 0.4007, 0, 0], ["Co", "3g", 0.74, 0, 0.5], ["Ge", "1a", 0, 0, 0], ["Ge", "2d", "1/3", "2/3", 0.5]], "relaxed_in": "r²SCAN", "starting_structure": "a calculated one from the Alexandria database"}, "ground_state": {"method": "r²SCAN", "program": "our DFT code", "energy_above_hull_meV_per_atom": 0, "magnetic_order": "ferromagnetic"}, "run_times": {"this_property": ["Our DFT code, r²SCAN single point with Bader charges (9 atoms, 960 k-points, spin-polarised): 2.9 min on 4 vCPUs (AMD EPYC)."]}}